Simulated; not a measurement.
{"formula": "NiWO4", "space_group": "P2/c", "property": "a calculation that gave no result", "of": "the optical frequencies, with the atoms that move in each", "method": {"name": "lattice dynamics at Γ, starting from the crystal as relaxed in LAK", "program": "VASP 6.6.1", "in_general": "The harmonic frequencies at the zone centre of the primitive cell are calculated in the ground state's own method and magnetic order, for a metal or an insulator. They leave out the longitudinal shift, anharmonicity and the rest of the zone, so they can't show that a crystal is stable. Against 15 or more crystals' measurements, r²SCAN's and HSE06's highest frequency was typically 2 or 3% off, more if soft. Our DFT code gives the force constants, or VASP the forces on displaced atoms, from which our own scripts take them. The scripts impose the crystal's symmetry and the acoustic sum rule, and find the modes."}, "notes": ["Its times may leave out other runs that it had begun."], "structure": {"cell": {"a": 4.629, "b": 5.726, "c": 4.945, "beta": 89.93}, "sites": [["Ni", "2e", 0, 0.1606, 0.25], ["W", "2f", 0.5, 0.6818, 0.25], ["O", "4g", 0.2424, 0.1227, 0.597], ["O", "4g", 0.2813, 0.3918, 0.0661]], "relaxed_in": "LAK", "starting_structure": "a measured one from the Crystallography Open Database"}, "notes_on_the_results": {"notes": ["The electrons settled in another magnetic state."]}, "run_times": {"this_calculation": ["VASP, LAK forces in one displaced cell for Γ phonons, 2 runs (24 atoms, 75 k-points, spin-polarised): 21 to 29 min each on 16 vCPUs."]}}